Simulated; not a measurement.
{"material": "amorphous SiO₂/largely crystalline HfO₂ with an oxide layer of 75% Ge and 25% Ce", "family": "dipole layers between amorphous silica and largely crystalline hafnia", "design": {"dopant": "Ge", "codopant": "Ce", "share": 25}, "added_cations_1e14_per_cm2": {"Ce": 1.81, "Ge": 5.44}, "method": "Learned potentials made this structure. NEP89 quenched the two films, and PET-MAD relaxed them, and then, with every mass set to 25 u, melted the middle of the stack at 5000 K, held it at 3200 K for 4.5 ps, cooled it to 1400 K in 9 ps and then to 100 K, and relaxed it. r²SCAN at 500 eV (PAW, Γ point, dipole correction) then relaxed it for up to 12 steps, towards 0.12 eV/Å. Atoms tagged 0 stayed where the potentials put them, and those tagged 2 moved as one body. The undoped stacks' and crystalline oxides' values were calculated beforehand in the DFT code, with the same PAW files. A threshold shift is the vacuum step of a blank, which is the same stack with a layer of HfO₂, less this stack's.", "check_against_measurements": "This method missed its check: for six elements, differences between mean shifts were 0.32 V off, where 0.25 was allowed and predicting no change gives 0.44. That supports a large change's direction, and not its size. The other quantities are unchecked. No measured shift was compared for Ce. No measured shift was compared for Ge.", "limits": "There is no silicon channel, gate metal or fixed charge, and the layer was put at the interface by hand. The potentials have no explicit long-range electrostatics. PET-MAD's energies favour large dipoles more than r²SCAN's do, so it probably exaggerates differences between layers. The slab's free faces can set its gap. The melt's height is fixed by an assumed volume for each oxide, which the added thickness mostly repeats.", "note": "This is one small glass. Its step scatters from glass to glass by 0.6 to 1.2 V, depending on the layer, so only the mean of many is a prediction. A state's shares are as the DFT code divides it among the atoms, and another division would give other shares.", "zero_of_the_shifts": "The blank only adds HfO₂ to HfO₂, which should shift nothing, yet its vacuum step lies 0.26 ± 0.05 V from that of the stack with no layer, for an unknown cause. So the zero of these shifts is unsure by about that much, and those from the blank were mostly more negative than the measured ones.", "threshold_shift_of_all_cells_V": {"mean": -0.281, "standard_error": 0.07, "cells": 121, "mean_from_the_stack_with_no_layer": -0.006}, "r2SCAN": {"vacuum_step_hafnia_less_silica_eV": -0.782, "slab_gap_eV": 0.905, "highest_filled_state_shares": {"O": 0.95, "Si": 0.0, "Hf": 0.05, "Ge": 0.0, "Ce": 0.0}, "lowest_empty_state_shares": {"O": 0.04, "Si": 0.0, "Hf": 0.0, "Ge": 0.0, "Ce": 0.96}, "threshold_shift_V": -0.738, "largest_force_left_eV_per_angstrom": 0.111, "dopants": {"Ce": {"effective_coordination_number": 4.79, "oxygen_bond_angstrom": 2.213, "share_of_its_oxygens_on_Si": 0.4, "share_of_its_oxygens_on_Hf": 0.5}, "Ge": {"effective_coordination_number": 4.0, "oxygen_bond_angstrom": 1.766, "share_of_its_oxygens_on_Si": 0.25, "share_of_its_oxygens_on_Hf": 0.5}}, "Si_O_Si_bridges": 41, "oxygens_on_one_Si": 14, "O_O_bonds": 0}, "structure_from_the_learned_potentials": {"cell_angstrom": [10.5, 10.5, 29.0], "elements": "O Si O Si O O O Si O O Si Si O O Si Si O Si O Si O O O O O O Si O O Si Si O Si O O O O O O O O O Si O Si Si Si Si O O O O O O O O Si Si O O O O Si Si O O Si O O O O Si O O Hf O Hf O O O O O O O Hf Hf O Hf O O O O O O O O O O O Hf O Hf O O O Hf Hf O Hf O Hf O O O O Hf O O O O O Hf Hf Hf O Hf O Hf O O O O O Hf Hf O Hf Hf Hf O Hf O Hf O O O O O O O Ge Ge Ge Ce O O Ge O O Ge O O O O Ce O Ge O", "tags": "100110101110011100010110001110011100100000011001011110001000101100111110121121111111111222122111222222212111222122212121222111112221211222211122111111111111111111111111", "positions_angstrom": [[0.236, 3.756, 16.147], [8.084, 5.656, 6.433], [2.458, 1.23, 7.629], [0.22, 8.259, 11.63], [3.97, 5.936, 9.699], [4.621, 7.228, 5.338], [2.314, 2.987, 9.729], [8.967, 0.831, 7.017], [4.097, 1.136, 10.772], [5.993, 8.301, 10.565], [5.274, 2.269, 10.908], [7.81, 8.662, 6.634], [7.625, 8.585, 8.267], [9.495, 4.259, 9.897], [4.827, 5.304, 10.901], [6.707, 9.313, 9.475], [8.011, 5.58, 8.061], [2.859, 3.557, 5.6], [8.404, 7.239, 6.106], [7.603, 5.792, 11.373], [5.014, 1.647, 7.075], [6.394, 5.236, 10.489], [2.388, 2.041, 12.512], [6.356, 9.006, 6.002], [0.539, 3.223, 7.797], [4.599, 8.04, 7.801], [8.371, 3.927, 19.369], [8.836, 2.092, 11.141], [6.397, 1.733, 11.962], [5.016, 5.669, 5.752], [3.93, 6.607, 8.227], [1.102, 0.652, 10.337], [1.218, 7.402, 9.08], [4.585, 3.731, 11.299], [9.648, 1.973, 6.068], [4.716, 5.544, 7.33], [0.802, 9.318, 12.732], [10.43, 6.488, 8.785], [6.643, 5.344, 5.668], [5.637, 10.237, 8.591], [2.336, 6.854, 7.985], [2.965, 3.714, 7.211], [6.07, 1.26, 8.222], [0.486, 1.63, 14.427], [5.781, 7.722, 12.108], [10.417, 3.417, 6.279], [4.815, 8.59, 6.272], [7.816, 0.921, 11.681], [9.85, 0.458, 8.311], [2.143, 4.114, 14.317], [10.048, 5.867, 17.848], [9.846, 9.262, 10.641], [1.331, 7.406, 10.74], [3.967, 4.629, 5.005], [7.546, 1.38, 7.575], [0.984, 8.976, 8.877], [9.666, 4.572, 17.014], [3.644, 0.997, 6.487], [3.87, 9.921, 6.057], [9.304, 4.615, 6.048], [7.15, 6.844, 12.497], [1.226, 3.705, 5.296], [9.141, 5.686, 9.198], [9.355, 3.586, 11.362], [8.76, 9.914, 6.229], [3.258, 1.998, 5.24], [0.123, 10.162, 9.501], [7.496, 10.404, 10.422], [5.97, 2.33, 9.44], [8.533, 6.602, 10.371], [9.88, 7.222, 12.544], [2.073, 2.758, 8.164], [8.713, 5.236, 20.218], [3.161, 9.115, 22.173], [10.259, 10.212, 14.095], [8.258, 7.814, 20.337], [1.409, 8.001, 22.459], [4.866, 6.849, 17.358], [0.3, 6.203, 15.097], [3.452, 2.746, 18.303], [5.968, 0.426, 14.911], [6.959, 4.401, 18.733], [1.376, 2.644, 20.315], [8.359, 4.949, 16.096], [3.027, 1.432, 19.88], [3.156, 5.925, 18.538], [8.637, 0.256, 19.328], [10.16, 0.088, 23.562], [8.408, 4.186, 23.988], [4.907, 4.185, 23.995], [3.968, 9.369, 16.18], [8.411, 1.38, 23.937], [1.411, 9.44, 23.985], [6.222, 9.747, 19.375], [4.913, 2.133, 20.386], [2.757, 7.876, 18.154], [10.158, 9.116, 22.172], [8.408, 9.438, 23.988], [4.909, 6.628, 23.938], [3.16, 5.335, 23.564], [10.156, 1.338, 21.977], [3.161, 0.085, 23.564], [1.406, 6.63, 23.931], [8.336, 2.589, 20.311], [1.405, 1.381, 23.934], [10.358, 1.391, 19.772], [10.348, 6.585, 19.723], [3.416, 1.704, 15.521], [6.659, 0.086, 23.564], [3.162, 3.866, 22.173], [8.407, 2.75, 22.462], [1.275, 0.094, 20.311], [6.655, 3.867, 22.174], [3.161, 1.339, 21.982], [4.91, 9.436, 23.991], [6.475, 5.8, 16.718], [6.654, 6.589, 21.982], [9.381, 3.403, 18.219], [6.657, 9.117, 22.172], [1.062, 9.364, 15.537], [10.159, 6.588, 21.977], [8.408, 8.001, 22.461], [6.658, 5.335, 23.566], [4.788, 8.744, 18.172], [4.742, 4.873, 19.378], [1.445, 9.261, 18.805], [5.042, 7.538, 19.98], [8.094, 8.871, 18.625], [1.412, 4.188, 23.987], [3.16, 6.589, 21.98], [4.912, 1.379, 23.94], [6.215, 1.988, 18.187], [8.41, 6.627, 23.932], [6.838, 9.107, 15.006], [6.54, 6.21, 19.934], [10.16, 3.864, 22.172], [4.909, 7.999, 22.463], [1.411, 2.75, 22.46], [10.16, 5.336, 23.561], [3.456, 10.234, 18.871], [6.697, 1.076, 19.845], [3.259, 9.904, 13.851], [4.908, 2.748, 22.464], [6.658, 1.341, 21.98], [4.694, 6.48, 12.045], [7.342, 6.905, 18.225], [10.081, 8.498, 18.389], [1.547, 5.562, 19.56], [0.926, 1.017, 18.027], [8.56, 0.281, 12.964], [5.182, 3.419, 18.276], [2.617, 8.752, 15.051], [1.926, 5.626, 15.259], [1.887, 2.519, 16.656], [0.182, 3.685, 12.268], [8.324, 4.587, 12.204], [2.43, 1.633, 10.84], [5.319, 4.196, 16.7], [6.87, 7.003, 15.163], [4.271, 0.308, 14.996], [8.819, 8.916, 14.836], [2.502, 5.07, 16.818], [5.736, 8.769, 13.287], [1.198, 8.018, 20.338], [8.934, 6.526, 14.285], [2.876, 7.041, 14.761], [1.205, 2.897, 13.434], [6.67, 9.115, 17.019]]}, "structure_after_r2SCAN": {"cell_angstrom": [10.5, 10.5, 29.0], "elements": "O Si O Si O O O Si O O Si Si O O Si Si O Si O Si O O O O O O Si O O Si Si O Si O O O O O O O O O Si O Si Si Si Si O O O O O O O O Si Si O O O O Si Si O O Si O O O O Si O O Hf O Hf O O O O O O O Hf Hf O Hf O O O O O O O O O O O Hf O Hf O O O Hf Hf O Hf O Hf O O O O Hf O O O O O Hf Hf Hf O Hf O Hf O O O O O Hf Hf O Hf Hf Hf O Hf O Hf O O O O O O O Ge Ge Ge Ce O O Ge O O Ge O O O O Ce O Ge O", "tags": "100110101110011100010110001110011100100000011001011110001000101100111110121121111111111222122111222222212111222122212121222111112221211222211122111111111111111111111111", "positions_angstrom": [[-0.256, 3.799, 16.135], [8.084, 5.656, 6.433], [2.458, 1.23, 7.629], [0.083, 8.239, 11.652], [3.947, 5.935, 9.689], [4.621, 7.228, 5.338], [2.278, 2.983, 9.732], [8.967, 0.831, 7.017], [4.02, 1.142, 10.781], [5.952, 8.274, 10.511], [5.195, 2.275, 10.889], [7.81, 8.662, 6.634], [7.625, 8.585, 8.267], [9.444, 4.258, 9.872], [4.785, 5.302, 10.899], [6.689, 9.303, 9.461], [8.011, 5.58, 8.061], [2.859, 3.557, 5.6], [8.404, 7.239, 6.106], [7.567, 5.816, 11.378], [5.014, 1.647, 7.075], [6.355, 5.249, 10.503], [2.332, 2.098, 12.543], [6.356, 9.006, 6.002], [0.539, 3.223, 7.797], [4.599, 8.04, 7.801], [7.789, 4.014, 19.288], [8.751, 2.101, 11.127], [6.307, 1.755, 11.948], [5.016, 5.669, 5.752], [3.93, 6.607, 8.227], [1.045, 0.642, 10.381], [1.212, 7.402, 9.102], [4.521, 3.736, 11.28], [9.648, 1.973, 6.068], [4.716, 5.544, 7.33], [0.586, 9.329, 12.77], [10.43, 6.488, 8.785], [6.643, 5.344, 5.668], [5.637, 10.237, 8.591], [2.336, 6.854, 7.985], [2.965, 3.714, 7.211], [6.07, 1.26, 8.222], [0.249, 1.68, 14.359], [5.682, 7.738, 12.058], [10.417, 3.417, 6.279], [4.815, 8.59, 6.272], [7.708, 0.95, 11.649], [9.85, 0.458, 8.311], [1.829, 4.157, 14.426], [9.492, 5.914, 17.826], [9.774, 9.242, 10.604], [1.239, 7.415, 10.778], [3.967, 4.629, 5.005], [7.546, 1.38, 7.575], [0.984, 8.976, 8.877], [9.151, 4.618, 16.973], [3.644, 0.997, 6.487], [3.87, 9.921, 6.057], [9.304, 4.615, 6.048], [7.057, 6.875, 12.479], [1.226, 3.705, 5.296], [9.131, 5.701, 9.2], [9.284, 3.592, 11.334], [8.76, 9.914, 6.229], [3.258, 1.998, 5.24], [0.1, 10.148, 9.507], [7.443, 10.408, 10.412], [5.92, 2.327, 9.434], [8.502, 6.612, 10.367], [9.724, 7.228, 12.583], [2.073, 2.758, 8.164], [8.118, 5.308, 20.169], [2.548, 9.208, 22.108], [10.021, 10.252, 14.088], [7.681, 7.892, 20.275], [0.795, 8.094, 22.394], [4.352, 6.951, 17.27], [-0.021, 6.269, 15.186], [2.925, 2.79, 18.227], [5.582, 0.525, 14.809], [6.427, 4.533, 18.585], [0.786, 2.733, 20.233], [7.89, 5.041, 16.014], [2.439, 1.511, 19.826], [2.634, 6.111, 18.683], [8.048, 0.366, 19.272], [9.546, 0.18, 23.496], [7.795, 4.278, 23.923], [4.294, 4.278, 23.93], [3.586, 9.483, 16.151], [7.797, 1.472, 23.872], [0.798, 9.532, 23.92], [5.644, 9.818, 19.329], [4.313, 2.186, 20.335], [2.216, 7.991, 18.063], [9.545, 9.208, 22.107], [7.794, 9.53, 23.922], [4.295, 6.721, 23.873], [2.547, 5.428, 23.499], [9.543, 1.431, 21.912], [2.548, 0.177, 23.499], [0.792, 6.722, 23.865], [7.705, 2.692, 20.241], [0.792, 1.474, 23.869], [9.77, 1.489, 19.708], [9.766, 6.674, 19.684], [2.971, 1.744, 15.467], [6.046, 0.178, 23.499], [2.548, 3.958, 22.108], [7.794, 2.842, 22.397], [0.67, 0.183, 20.226], [6.042, 3.959, 22.109], [2.547, 1.431, 21.917], [4.296, 9.529, 23.926], [5.95, 5.924, 16.644], [6.04, 6.682, 21.917], [8.82, 3.455, 18.168], [6.043, 9.21, 22.107], [0.752, 9.423, 15.576], [9.545, 6.68, 21.912], [7.794, 8.093, 22.396], [6.044, 5.427, 23.501], [4.254, 8.848, 18.112], [4.217, 4.917, 19.317], [0.875, 9.354, 18.709], [4.378, 7.539, 19.86], [7.554, 8.988, 18.576], [0.798, 4.28, 23.922], [2.547, 6.681, 21.915], [4.299, 1.472, 23.875], [5.642, 2.087, 18.138], [7.797, 6.719, 23.866], [6.525, 9.234, 14.957], [5.992, 6.286, 19.866], [9.547, 3.956, 22.107], [4.296, 8.091, 22.398], [0.797, 2.842, 22.395], [9.546, 5.428, 23.496], [2.881, 10.326, 18.808], [6.097, 1.168, 19.797], [2.946, 9.898, 13.803], [4.295, 2.841, 22.399], [6.044, 1.433, 21.915], [4.619, 6.479, 12.032], [6.766, 7.028, 18.177], [9.514, 8.582, 18.29], [0.971, 5.656, 19.561], [0.371, 1.109, 17.946], [8.377, 0.299, 12.955], [4.621, 3.526, 18.139], [2.288, 8.791, 15.04], [1.61, 5.691, 15.345], [1.408, 2.574, 16.619], [0.154, 3.67, 12.166], [8.272, 4.594, 12.188], [2.36, 1.648, 10.87], [4.815, 4.289, 16.567], [6.525, 7.152, 15.128], [3.89, 0.397, 14.931], [8.523, 8.996, 14.842], [2.055, 5.155, 16.939], [5.563, 8.836, 13.177], [0.613, 8.118, 20.256], [8.641, 6.674, 14.375], [2.533, 7.08, 14.739], [1.082, 2.915, 13.417], [6.243, 9.251, 16.943]]}, "run_times": ["melt and quench of 2 cells with the learned potential PET-MAD, 64 runs (168 atoms): 2,099 to 6,248 s each on 4 vCPUs (AMD EPYC, Intel Xeon).", "r²SCAN relaxation, 127 runs (168 atoms): 336 to 10,335 s each on 16 vCPUs (AMD EPYC, Intel Xeon).", "HSE06 single point, 4 runs (168 atoms): 605 to 1,280 s each on 16 vCPUs (AMD EPYC, Intel Xeon)."]}